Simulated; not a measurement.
{"formula": "FrClO4", "space_group": "Pnma", "property": "electric field gradients and quadrupole couplings", "method": {"name": "r²SCAN", "program": "dft", "known_error": "In our tests on 74 crystals, 83 quadrupole couplings of various elements lay typically 10% from the measured ones, and within 25% four times in five, though small ones can be far off."}, "notes": ["The gradients are for atoms at rest. Vzz is the tensor's principal value of largest size. A coupling is the size of eQVzz/h, for the isotope's tabulated quadrupole moment Q (Stone, IAEA, INDC(NDS)-0833, 2021). A site's number counts its element's sites in the structure's order.", "We haven't compared a gradient at Fr with measurement, so the known error doesn't cover it.", "The values leave out spin–orbit coupling.", "The remaining notes are on the crystal's structure and ground state.", "Nearly all the compounds of Fr from which the hull is built are copies of like elements' compounds, so a missing competing phase is likelier than usual.", "The gap in r²SCAN is typically 20 to 30% too narrow, by our tests."], "caution": "Some of these results are doubtful; see the notes after them.", "values": {"sites": {"Fr": {"Vzz_1e21_V_per_m2": -6.69, "asymmetry": 0.18}, "Cl": {"Vzz_1e21_V_per_m2": -0.27, "asymmetry": 0.9, "Vzz_axis": "at 22° to its shortest bond (to O)", "isotope": "35Cl", "quadrupole_coupling_size_MHz": 0.538, "highest_NQR_line_MHz": 0.303}, "O1": {"Vzz_1e21_V_per_m2": 19.6, "asymmetry": 0.0, "isotope": "17O", "quadrupole_coupling_size_MHz": 12.1, "highest_NQR_line_MHz": 3.63}, "O2": {"Vzz_1e21_V_per_m2": 19.6, "asymmetry": 0.01, "isotope": "17O", "quadrupole_coupling_size_MHz": 12.2, "highest_NQR_line_MHz": 3.65}, "O3": {"Vzz_1e21_V_per_m2": 19.7, "asymmetry": 0.01, "isotope": "17O", "quadrupole_coupling_size_MHz": 12.2, "highest_NQR_line_MHz": 3.66}}}, "structure": {"cell": {"a": 10.172, "b": 6.022, "c": 8.039}, "sites": [["Fr", "4c", 0.1989, 0.25, 0.1533], ["Cl", "4c", 0.0351, 0.25, 0.7064], ["O", "4c", 0.1098, 0.25, 0.5536], ["O", "4c", 0.3954, 0.25, 0.8288], ["O", "8d", 0.0676, 0.0537, 0.8033]], "relaxed_in": "r²SCAN", "starting_structure": "a guess, made by putting other elements into another crystal's structure, with its cell estimated from like compounds, by learned potentials and a fit to DFT's volumes"}, "ground_state": {"method": "r²SCAN", "program": "dft", "energy_above_hull_meV_per_atom": 20, "magnetic_order": "none"}, "notes_on_the_results": {"notes": ["By Löwdin's projections, Cl's p orbital along the axis of Vzz holds 1.00 electrons, and the two across it 1.01 each on average. These counts move charge from anions to cations, so they compare only between sites with like neighbours, and to about 0.03 electron. In our tests an imbalance of under 0.2 electron followed the gradient poorly.", "Where the asymmetry is near 1, Vzz's sign and axis say little.", "The remaining notes are on the crystal's structure and ground state.", "The crystal's relaxation moved far from the starting structure."]}, "run_times": {"this_property": ["r²SCAN single point with electric field gradients (24 atoms, 72 k-points): 73 s on 4 vCPUs (Intel Xeon).", "r²SCAN single point (24 atoms, 72 k-points): 72 s on 4 vCPUs (Intel Xeon).", "Together these used 9.7 vCPU-minutes."]}}